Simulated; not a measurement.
{"formula": "WCl6", "space_group": "R-3", "property": "relaxed structure and ground state", "method": {"name": "rVV10", "program": "VASP 6.6.1", "in_general": "The crystal is relaxed with density functional theory in VASP, a plane-wave PAW code, using rVV10, a nonlocal van der Waals functional, with spin. DFT starts from a learned potential's guess (PET-MAD or PET-OMat) where that lies near the starting structure, and from the starting structure too where the guess goes far. A few collinear magnetic orders are tried wherever a moment survives, and the relaxation keeps the starting symmetry unless such an order lowers it. All this is at 0 K, for perfectly ordered crystals, without zero-point energy, spin–orbit coupling or a Hubbard U. VASP gives the energies, forces and stresses, and our own optimiser moves the atoms and the cell, with the stress corrected for the finite cutoff."}, "values": {"volume_Å3_per_atom": 25.1, "density_g_per_cm3": 3.75, "formation_energy_eV_per_atom": -1.085, "band_gap_eV": 1.53, "least_direct_gap_eV": 1.53, "magnetic_order": "none"}, "structure": {"cell": {"a": 6.058, "c": 16.588}, "sites": [["W", "3a", 0, 0, 0], ["Cl", "18f", 0.004, 0.315, 0.0808]], "relaxed_in": "rVV10", "starting_structure": "a measured one from the Crystallography Open Database", "before_relaxation": {"space_group": "R-3", "cell": {"a": 6.088, "c": 16.68}, "sites": [["W", "3a", 0, 0, 0], ["Cl", "18f", 0, 0.295, 0.08]]}}, "measured": ["Measured at an unlisted temperature: a = 6.088 Å and c = 16.680 Å (Recueil des Travaux Chimiques des Pays-Bas et de la Belgique 62, 197, 1943; COD 1537510). Cells that old were often given in kX units, and so may be 0.2% too short. The relaxed volume is 1.5% smaller. In the measured cell, the relaxed fractional coordinates put every atom within 0.12 Å of its measured place. One W atom's 6 nearest Cl in the measured crystal lie at a mean of 2.24 Å, and in the relaxed one the same atoms lie at a mean of 2.32 Å. Either the calculation or the measurement may be at fault, since published coordinates are often much less sure than the cell."], "notes_on_the_results": {"notes": ["Relaxed WCl₆: space group R-3, 7 atoms in the primitive cell, 25.10 Å³ per atom, 3.75 g/cm³", "Neighbours: W has 6 Cl at 2.32 Å [WCl₆ octahedron]. Cl has 1 W at 2.32 Å.", "The strongest bonds, judged by their lengths, form separate WCl₆ groups, and the shortest contact between those is Cl–Cl at 3.45 Å.", "Formation energy: −1.085 eV per atom, from bcc W (space group Im-3m) and Cl₂ molecules.", "Magnetism: no moments survive from a start with parallel spins.", "Band gap (rVV10): 1.53 eV, direct, at Γ. The valence bands are as high at a point near k = (0.14, −0.09, 0.05), to within 0.01 eV. Here k is in the reciprocal axes of the conventional cell."]}, "run_times": {"this_calculation": ["VASP, rVV10 single point (7 atoms, 3×3×3 k-mesh, spin-polarised, light settings): 57 s on 16 vCPUs (AMD EPYC).", "The learned potential PET-OMat, finite-difference Hessian to precondition DFT's relaxation, 2 runs (7 atoms): 7 to 9 s each on 4 vCPUs (AMD EPYC).", "VASP, rVV10 relaxation, 2 runs (7 atoms): 2.4 min (5×5×5 k-mesh, 3 steps) and 3.1 min (3×3×3 k-mesh, 7 steps) on 16 vCPUs (AMD EPYC).", "VASP, rVV10 single point with band energies, 3 runs (7 atoms, 4×4×4 k-mesh): from 52 s (bands at 15 k-points) to 91 s (bands at 114 k-points) on 16 vCPUs (AMD EPYC), summing to 3.3 min.", "Together these used 2.6 vCPU-hours."]}}